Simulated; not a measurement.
{"formula": "Ta3RuRh2", "space_group": "P4/mmm", "property": "electric field gradients and quadrupole couplings", "method": {"name": "r²SCAN", "program": "dft", "known_error": "In our tests on 74 crystals, 83 quadrupole couplings of various elements lay typically 10% from the measured ones, and within 25% four times in five, though small ones can be far off."}, "notes": ["The gradients are for atoms at rest. Vzz is the tensor's principal value of largest size. A coupling is the size of eQVzz/h, for the isotope's tabulated quadrupole moment Q (Stone, IAEA, INDC(NDS)-0833, 2021). A site's number counts its element's sites in the structure's order.", "Spin–orbit coupling is left out, which can move the gradients at and beside Ta. In our tests it moved some heavy elements' by next to nothing, and Bi's in Bi₂Se₃ by over half."], "caution": "Some of these results are doubtful; see the notes after them.", "structure": {"cell": {"a": 2.921, "c": 11.047}, "sites": [["Ta", "1a", 0, 0, 0], ["Ta", "2g", 0, 0, 0.3394], ["Ru", "1d", 0.5, 0.5, 0.5], ["Rh", "2h", 0.5, 0.5, 0.1704]], "relaxed_in": "r²SCAN", "starting_structure": "a calculated one from the Alexandria database"}, "values": {"sites": {"Ta1": {"Vzz_1e21_V_per_m2": 1.51, "asymmetry": 0.0, "isotope": "181Ta", "quadrupole_coupling_size_MHz": 116, "highest_NQR_line_MHz": 24.8}, "Ta2": {"Vzz_1e21_V_per_m2": 2.42, "asymmetry": 0.0, "isotope": "181Ta", "quadrupole_coupling_size_MHz": 185, "highest_NQR_line_MHz": 39.7}, "Ru": {"Vzz_1e21_V_per_m2": 5.91, "asymmetry": 0.0, "Vzz_axis": "along c", "isotope": "101Ru", "quadrupole_coupling_size_MHz": 65.7, "highest_NQR_line_MHz": 19.7}, "Rh": {"Vzz_1e21_V_per_m2": null}}}, "ground_state": {"method": "r²SCAN", "program": "dft", "energy_above_hull_meV_per_atom": 75, "magnetic_order": "none"}, "notes_on_the_results": {"notes": ["In 10²¹ V/m², Vzz comes out as +0.51 (asymmetry 0.00) at Rh. That isn't given as a value, since it changes much with the k-points.", "By Löwdin's projections, Ru's d orbitals hold 7.32 electrons, and dxy + dx²−y² − (dxz + dyz)/2 − dz² is +0.03, with z along the axis of Vzz. These counts move charge from anions to cations, so they compare only between sites with like neighbours, and to about 0.03 electron. A positive imbalance makes Vzz more positive, but uneven p orbitals, which aren't counted, often outweigh it.", "At Ta1 and Ta2, a coarser mesh of k-points may change the gradient by up to a quarter, or by 0.04 × 10²¹ V/m² where it is small."]}, "run_times": {"this_property": ["r²SCAN single point with electric field gradients (6 atoms, 4,000 k-points): 14 s on 16 vCPUs (Intel Xeon).", "r²SCAN single point with electric field gradients (6 atoms, 1,936 k-points): 16 s on 4 vCPUs (Intel Xeon).", "r²SCAN single point (6 atoms, 864 k-points): 10 s on 4 vCPUs (Intel Xeon).", "Together these used 5.5 vCPU-minutes."]}}